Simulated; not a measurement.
{"material": "amorphous Ga₄₃Sn₄₀Zn₁₇ oxide", "family": "amorphous oxide semiconductors", "design": {"base": "Ga", "second": "Sn", "second_percent": 40, "third": "Zn", "third_percent": 17, "fourth": null, "fourth_percent": 0}, "nominal_atomic_percent": {"Ga": 16.44, "O": 61.76, "Sn": 15.3, "Zn": 6.5}, "method": "The learned potential PET-MAD-S 1.6 cooled 6 melts of about 98 atoms (starting temperature 3300 to 3500 K) at 72 to 77 K/ps, with its pressure corrected to DFT's, to 45% of their starting temperature, and then to 300 K in a few ps. r²SCAN+rVV10 then relaxed each glass's atoms and volume at 0 K. Springs kept the hot anions from pairing. So fast a quench leaves more disorder than a real glass has, and the composition may really crystallise or unmix. VASP then calculated the cells in r²SCAN+rVV10 at one k-point, without spin. A cell counts as relaxed if no force is over 0.15 eV/Å. A learned potential proposes how the ions follow a strain or a field, and directions in which it slides are pinned. That can leave one cell's modulus a fifth too high. The moduli are Voigt's averages, an upper bound. Neighbours are counted within 1.32 times the cation's usual distance to its three nearest anions, and their means are over the cations. The mean bond length averages each kind of bond's median. The formation energy is from the elements' crystals and molecules, whose runs had their own cutoff and k-meshes, with no correction. The electrons' responses are plain r²SCAN's. ε∞ is from our DFT code, by perturbation theory on a 3×3×3 mesh, with the cells as VASP had relaxed them. The ions' part of κ is VASP's, with Born charges from a finite field at one k-point. The spectrum is VASP's, of independent electrons on a 3×3×3 mesh, with the empty bands raised by HSE06's shift. Tauc's line is fitted where α is 30,000 to 200,000 per cm, and no gap is given where it ends well below the cells' lowest transitions. The index is at 633 nm, from our DFT code's ε∞, with that spectrum's dispersion.", "check_against_measurements": {"summary": "Against measurements on dense films and bulk glasses of oxides and oxynitrides, this method's mean error, and its root-mean-square error in a change, were: density 1% low and 5% (45 cases); Young's modulus 18% low and 21% (29 cases); index 1% high and 3% (34 cases); dielectric constant κ 3% low and 37% (76 cases); Tauc gap 13% low and 23% (31 cases, and 1 with no value). Over amorphous materials of all sorts, they were 1% high and 2% for 50 bond lengths, and 1% high and 13% for 53 coordination numbers. No formation energy or thermal conductivity was compared. Those cases had ε∞ from VASP's finite field at one k-point, so the index and κ with our DFT code's ε∞ haven't been compared with measurements.", "properties": {"density": {"bar": "met", "least_change_taken_as_resolved": "12%"}, "Young's modulus": {"bar": "missed, with an error in a change of 21% (23% among films), against a bar of 11% and 64% for predicting no change", "least_change_taken_as_resolved": "26%"}, "refractive index": {"bar": "missed, with an error in a change of 4.1% among films, against a bar of 3.5% and 19% for predicting no change", "least_change_taken_as_resolved": "7%"}, "dielectric constant κ": {"bar": "missed, with an error in a change of 37% (45% among films), against a bar of 15% and 90% for predicting no change", "least_change_taken_as_resolved": "57%"}, "mean bond length": {"bar": "missed, with an error in a change of 2.7% among films, against a bar of 2% and 22% for predicting no change", "least_change_taken_as_resolved": "4%"}, "mean coordination number": {"bar": "missed, with an error in a change of 13% (15% among films), against a bar of 10% and 69% for predicting no change", "least_change_taken_as_resolved": "17%"}}}, "density_g_per_cm3": {"mean": 5.946, "standard_error": 0.057, "cells": 6}, "youngs_modulus_gpa": {"mean": 118.829, "standard_error": 2.661, "cells": 5}, "refractive_index": {"mean": 2.046, "standard_error": 0.017, "cells": 4}, "static_dielectric_constant": {"mean": 14.062, "standard_error": 0.662, "cells": 4}, "mean_coordination": {"mean": 5.103, "standard_error": 0.022, "cells": 6}, "mean_bond_length_angstrom": {"mean": 1.991, "standard_error": 0.004, "cells": 6}, "formation_energy_ev_per_atom": {"mean": -1.83, "standard_error": 0.003, "cells": 6}, "reuss_lower_bound_on_youngs_modulus_gpa": 104.312, "neighbours": {"Ga": {"O": {"number": 4.594, "median_distance_angstrom": 1.893}}, "O": {"Ga": {"number": 1.218, "median_distance_angstrom": 1.893}, "Sn": {"number": 1.448, "median_distance_angstrom": 2.065}, "Zn": {"number": 0.492, "median_distance_angstrom": 2.021}}, "Sn": {"O": {"number": 5.822, "median_distance_angstrom": 2.065}}, "Zn": {"O": {"number": 4.684, "median_distance_angstrom": 2.021}}}, "notes_on_the_results": {"remarks": ["Cell 4 gave no elastic constants. They came out unstable, which this method's noise can cause.", "HSE06's highest filled and lowest empty levels at Γ, which may be a defect's, lie 2.94, 2.78, 2.70, 2.27 eV apart in the cells. It puts the six levels on each side of the gap 1.19 eV further apart, on average, than r²SCAN does.", "No Tauc gap is given, since the fitted line ends below the cells' lowest transitions.", "The cells' own indices are 2.041, 1.999, 2.077, 2.067, and those cells' mean density is 5.971 g/cm³."]}, "run_times": ["r²SCAN response to a field in our DFT code, 4 runs (97 to 99 atoms): 25 to 28 s each on one H100."]}